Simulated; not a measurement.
{"film": "amorphous In–Ga–Zn oxide (In:Ga:Zn = 10:1:1)", "defect": "none", "method": "Plane-wave PAW DFT in VASP 6.6.1, with the potentials In_d, Ga_d_GW, Zn, O and H, at 450 eV, in a periodic amorphous cell of about 72 metal atoms, made self-consistent at the one k-point (¼, ¼, ¼). Each run begins with a rough one in PBEsol, which in a charged cell gives a BRMIX warning, as it starts from neutral atoms. Every run is a single point at a structure that r²SCAN relaxed in our DFT code, in a cell that a learned potential had quenched. The O K edge is the absorption of X-rays by one O's 1s electron, in the dipole approximation, as the mean of three polarisations. The cell is made self-consistent, without spin, with a whole 1s electron or half of one taken from that O and from the cell, in the meta-GGA r²SCAN or LAK. With that density held, the empty levels are found at four special k-points. A line's energy is its level, plus the cost in total energy of the whole hole in the same functional, plus one constant for each method, which puts crystalline ZnO's highest peak at 537.6 eV, the median of seven published spectra, which span 1.1 eV. Lines are Gaussians, 1 eV wide at half height, and there are no vibrations or excitations of a second electron. Everything is for 528 to 548 eV. The edge is where the cross-section first reaches 0.25 Mb, the mean energy is weighted by it, and a peak is a maximum that stands out by 3% of the highest. An initial-state shift is the depth of r²SCAN's 1s level with no hole, less the mean in the perfect cell. The O were drawn at random. In, Ga and Zn count as bonded to O within 2.65, 2.35 and 2.5 Å, and to H within 2.45, 2.2 and 2.25, and H to O within 1.3.", "film's_making": "The film is modelled by 7 cubic, periodic and stoichiometric cells of 177 atoms, with no surface and no hydrogen of their own. A learned potential cooled each from a melt, at 30 K/ps from 1,900 to 700 K, at no pressure. Most compositions were cooled more slowly, but those like this one then tend to crystallise. 1 more of this film's cells was dropped for beginning to crystallise. r²SCAN relaxed the cells to zero pressure, though a cube keeps a shear stress of about 1 GPa, and aged them: it put a vacancy (neutral, and +2) or a proton at each O, or a hydride beside each metal atom, relaxed, undid that and relaxed again, and kept any form that was over 0.04 eV lower with no O–O or metal–metal bond. A wider search can still find lower ones. A sputtered or ALD film isn't made so, and its structure may differ.", "known_errors": "At three sites in r²SCAN with a whole hole, a 3×3×3 mesh in place of the four k-points changed the cross-section by 1% on average, and moved the edge and peaks by at most 0.1 eV, though a faint peak can come or go. No larger cell was tried, and no second code has repeated a spectrum.", "lab_check": "Six measured peaks of crystalline β-Ga₂O₃, In₂O₃ and Mg(OH)₂ were compared with our nearest ones. On the scale that we had fixed beforehand, from the highest peaks of ZnO and MgO, r²SCAN's with a whole hole were 1.0 eV off on average, or 30% of the peaks' spacing, which misses our bar of 15%. That matched different peaks of MgO, so after seeing the spectra we set the scale here on ZnO alone. On it the miss is 0.5 eV (15%) with a whole hole in either functional, which is no fresh test. Half a hole does as well on the oxides, but gives no separate first peak in the hydroxide. The heights weren't checked, and we found no measured spectrum of a film like these or of a defect.", "series": "O K edges: perfect cells of amorphous In–Ga–Zn oxide (In:Ga:Zn = 10:1:1)", "cell": {"name": "cell 2", "atoms": "In60 Ga6 Zn6 O105", "side_Å": 13.31, "film's_density_g/cm³": 6.57}, "atoms": [{"O": "atom 171", "neighbours_(and_how_many_O_each_metal_has)": "In at 2.13 Å (5 O), In at 2.15 Å (6 O), In at 2.19 Å (5 O), Zn at 2.24 Å (4 O)", "initial-state_shift_in_r²SCAN_eV": 0.26, "cross-section_in_Mb_at_every_0.5_eV_from_528_eV": {"r²SCAN, whole hole": "0.00 0.00 0.00 0.00 0.01 0.02 0.08 0.20 0.43 0.71 0.94 1.10 1.13 0.97 0.70 0.51 0.48 0.58 0.69 0.74 0.70 0.70 0.68 0.61 0.53 0.49 0.44 0.38 0.33 0.32 0.34 0.35 0.33 0.31 0.32 0.32 0.30 0.33 0.38 0.40 0.39"}, "peaks_in_eV_(and_Mb)": {"r²SCAN, whole hole": "533.8 (1.14), 537.4 (0.74)", "r²SCAN, half a hole": "533.9 (1.31), 538.3 (0.87), 547.2 (0.44)", "LAK, whole hole": "533.8 (1.10), 537.4 (0.71), 543.3 (0.34)"}, "edge_eV": {"r²SCAN, whole hole": 531.63, "r²SCAN, half a hole": 531.43, "LAK, whole hole": 531.57}, "mean_energy_eV": {"r²SCAN, whole hole": 538.22, "r²SCAN, half a hole": 538.32, "LAK, whole hole": 538.2}}, {"O": "atom 84", "neighbours_(and_how_many_O_each_metal_has)": "In at 2.10 Å (5 O), In at 2.10 Å (5 O), In at 2.19 Å (6 O)", "initial-state_shift_in_r²SCAN_eV": -0.22, "cross-section_in_Mb_at_every_0.5_eV_from_528_eV": {"r²SCAN, whole hole": "0.00 0.00 0.00 0.00 0.02 0.08 0.20 0.39 0.60 0.77 0.84 0.78 0.66 0.58 0.61 0.74 0.78 0.74 0.73 0.84 0.93 0.77 0.63 0.59 0.50 0.41 0.36 0.31 0.27 0.24 0.24 0.26 0.28 0.30 0.30 0.28 0.26 0.28 0.33 0.38 0.42"}, "peaks_in_eV_(and_Mb)": {"r²SCAN, whole hole": "533.0 (0.84), 535.9 (0.78), 537.9 (0.93), 544.7 (0.31)", "r²SCAN, half a hole": "533.5 (0.83), 535.7 (0.85), 537.7 (1.17), 544.3 (0.36)", "LAK, whole hole": "533.1 (0.82), 535.8 (0.74), 537.9 (0.90), 544.7 (0.30)"}, "edge_eV": {"r²SCAN, whole hole": 531.14, "r²SCAN, half a hole": 530.87, "LAK, whole hole": 531.12}, "mean_energy_eV": {"r²SCAN, whole hole": 537.98, "r²SCAN, half a hole": 538.11, "LAK, whole hole": 537.98}}, {"O": "atom 85", "neighbours_(and_how_many_O_each_metal_has)": "Zn at 1.97 Å (4 O), In at 2.09 Å (5 O), In at 2.20 Å (6 O), In at 2.20 Å (6 O)", "initial-state_shift_in_r²SCAN_eV": 0.57, "cross-section_in_Mb_at_every_0.5_eV_from_528_eV": {"r²SCAN, whole hole": "0.00 0.00 0.00 0.00 0.00 0.01 0.03 0.10 0.23 0.40 0.68 1.04 1.23 1.15 0.92 0.77 0.67 0.62 0.57 0.55 0.59 0.67 0.75 0.77 0.68 0.55 0.48 0.47 0.45 0.40 0.36 0.36 0.34 0.33 0.30 0.27 0.28 0.33 0.35 0.35 0.37"}, "peaks_in_eV_(and_Mb)": {"r²SCAN, whole hole": "534.1 (1.23), 539.3 (0.78)", "r²SCAN, half a hole": "534.1 (1.21), 539.2 (0.95)", "LAK, whole hole": "534.1 (1.20), 539.3 (0.74)"}, "edge_eV": {"r²SCAN, whole hole": 532.07, "r²SCAN, half a hole": 531.96, "LAK, whole hole": 532.04}, "mean_energy_eV": {"r²SCAN, whole hole": 538.44, "r²SCAN, half a hole": 538.64, "LAK, whole hole": 538.43}}, {"O": "atom 87", "neighbours_(and_how_many_O_each_metal_has)": "In at 2.07 Å (5 O), In at 2.15 Å (6 O), In at 2.19 Å (6 O)", "initial-state_shift_in_r²SCAN_eV": -0.44, "cross-section_in_Mb_at_every_0.5_eV_from_528_eV": {"r²SCAN, whole hole": "0.00 0.00 0.00 0.02 0.05 0.11 0.22 0.38 0.55 0.78 0.89 0.87 0.81 0.65 0.52 0.49 0.52 0.54 0.56 0.61 0.68 0.74 0.78 0.75 0.65 0.56 0.58 0.63 0.60 0.46 0.35 0.33 0.33 0.32 0.28 0.25 0.22 0.20 0.21 0.24 0.27"}, "peaks_in_eV_(and_Mb)": {"r²SCAN, whole hole": "533.0 (0.89), 539.0 (0.78), 541.6 (0.64)", "r²SCAN, half a hole": "533.6 (0.99), 539.0 (0.96), 541.3 (0.86)", "LAK, whole hole": "533.1 (0.86), 539.0 (0.73), 541.7 (0.63)"}, "edge_eV": {"r²SCAN, whole hole": 531.09, "r²SCAN, half a hole": 530.87, "LAK, whole hole": 531.11}, "mean_energy_eV": {"r²SCAN, whole hole": 538.09, "r²SCAN, half a hole": 538.23, "LAK, whole hole": 538.1}}, {"O": "atom 88", "neighbours_(and_how_many_O_each_metal_has)": "In at 2.08 Å (5 O), In at 2.11 Å (6 O), In at 2.16 Å (6 O)", "initial-state_shift_in_r²SCAN_eV": -0.67, "cross-section_in_Mb_at_every_0.5_eV_from_528_eV": {"r²SCAN, whole hole": "0.00 0.00 0.00 0.01 0.04 0.12 0.24 0.35 0.49 0.70 0.90 0.91 0.69 0.52 0.49 0.54 0.62 0.69 0.81 0.89 0.81 0.73 0.68 0.62 0.59 0.55 0.45 0.36 0.30 0.27 0.25 0.27 0.29 0.31 0.32 0.33 0.36 0.36 0.37 0.40 0.41"}, "peaks_in_eV_(and_Mb)": {"r²SCAN, whole hole": "533.2 (0.94), 537.5 (0.89)", "r²SCAN, half a hole": "533.3 (0.99), 537.6 (1.01)", "LAK, whole hole": "533.3 (0.95), 537.4 (0.85)"}, "edge_eV": {"r²SCAN, whole hole": 531.03, "r²SCAN, half a hole": 530.92, "LAK, whole hole": 531.01}, "mean_energy_eV": {"r²SCAN, whole hole": 538.24, "r²SCAN, half a hole": 538.36, "LAK, whole hole": 538.23}}, {"O": "atom 102", "neighbours_(and_how_many_O_each_metal_has)": "Ga at 1.92 Å (5 O), In at 2.12 Å (5 O), In at 2.22 Å (5 O), In at 2.43 Å (6 O)", "initial-state_shift_in_r²SCAN_eV": 0.16, "cross-section_in_Mb_at_every_0.5_eV_from_528_eV": {"r²SCAN, whole hole": "0.00 0.00 0.00 0.00 0.00 0.01 0.04 0.10 0.25 0.48 0.74 0.87 0.91 0.96 0.93 0.86 0.84 0.80 0.75 0.70 0.76 0.78 0.73 0.67 0.63 0.60 0.52 0.44 0.38 0.33 0.30 0.27 0.24 0.25 0.27 0.26 0.24 0.24 0.23 0.24 0.27"}, "peaks_in_eV_(and_Mb)": {"r²SCAN, whole hole": "534.6 (0.96), 538.3 (0.79)", "r²SCAN, half a hole": "535.4 (1.05), 538.2 (1.01)", "LAK, whole hole": "534.7 (0.93), 538.3 (0.75)"}, "edge_eV": {"r²SCAN, whole hole": 532.01, "r²SCAN, half a hole": 531.85, "LAK, whole hole": 531.98}, "mean_energy_eV": {"r²SCAN, whole hole": 538.11, "r²SCAN, half a hole": 538.36, "LAK, whole hole": 538.1}}, {"O": "atom 172", "neighbours_(and_how_many_O_each_metal_has)": "Zn at 1.99 Å (5 O), In at 2.00 Å (5 O), In at 2.05 Å (5 O)", "initial-state_shift_in_r²SCAN_eV": -0.29, "cross-section_in_Mb_at_every_0.5_eV_from_528_eV": {"r²SCAN, whole hole": "0.00 0.00 0.00 0.01 0.05 0.12 0.23 0.44 0.64 0.72 0.69 0.62 0.61 0.68 0.65 0.60 0.62 0.64 0.60 0.66 0.71 0.68 0.64 0.57 0.50 0.46 0.43 0.43 0.42 0.40 0.38 0.39 0.47 0.53 0.57 0.56 0.48 0.41 0.37 0.32 0.31"}, "peaks_in_eV_(and_Mb)": {"r²SCAN, whole hole": "532.5 (0.72), 534.6 (0.68), 536.3 (0.65), 537.9 (0.71), 545.2 (0.58)", "r²SCAN, half a hole": "532.8 (0.77), 534.5 (0.75), 538.4 (0.80), 545.2 (0.67)", "LAK, whole hole": "532.5 (0.69), 534.4 (0.68), 536.2 (0.62), 537.9 (0.66), 545.0 (0.57)"}, "edge_eV": {"r²SCAN, whole hole": 531.05, "r²SCAN, half a hole": 530.94, "LAK, whole hole": 530.95}, "mean_energy_eV": {"r²SCAN, whole hole": 538.7, "r²SCAN, half a hole": 538.82, "LAK, whole hole": 538.63}}, {"O": "atom 99", "neighbours_(and_how_many_O_each_metal_has)": "In at 2.16 Å (5 O), In at 2.18 Å (5 O), In at 2.29 Å (6 O), In at 2.32 Å (7 O)", "initial-state_shift_in_r²SCAN_eV": 0.49, "cross-section_in_Mb_at_every_0.5_eV_from_528_eV": {"r²SCAN, whole hole": "0.00 0.00 0.00 0.00 0.00 0.02 0.06 0.19 0.42 0.76 1.14 1.40 1.21 0.81 0.57 0.55 0.63 0.73 0.76 0.77 0.76 0.68 0.55 0.46 0.41 0.42 0.39 0.30 0.25 0.23 0.22 0.20 0.21 0.24 0.31 0.34 0.32 0.32 0.34 0.37 0.39"}, "peaks_in_eV_(and_Mb)": {"r²SCAN, whole hole": "533.5 (1.40), 537.7 (0.77)", "r²SCAN, half a hole": "533.6 (1.48), 537.6 (1.03)", "LAK, whole hole": "533.5 (1.39), 537.0 (0.73)"}, "edge_eV": {"r²SCAN, whole hole": 531.66, "r²SCAN, half a hole": 531.5, "LAK, whole hole": 531.66}, "mean_energy_eV": {"r²SCAN, whole hole": 537.8, "r²SCAN, half a hole": 537.89, "LAK, whole hole": 537.77}}], "mean_spectrum_of_those_atoms": {"cross-section_in_Mb_at_every_0.5_eV_from_528_eV": {"r²SCAN, whole hole": "0.00 0.00 0.00 0.01 0.02 0.06 0.14 0.27 0.45 0.67 0.85 0.95 0.91 0.79 0.67 0.63 0.65 0.67 0.68 0.72 0.74 0.72 0.68 0.63 0.56 0.51 0.46 0.41 0.38 0.33 0.31 0.30 0.31 0.33 0.33 0.32 0.31 0.31 0.32 0.34 0.35", "r²SCAN, half a hole": "0.00 0.00 0.01 0.02 0.05 0.10 0.19 0.31 0.47 0.65 0.84 0.98 0.98 0.86 0.78 0.76 0.76 0.77 0.81 0.88 0.90 0.88 0.86 0.80 0.74 0.68 0.60 0.54 0.46 0.41 0.38 0.37 0.38 0.38 0.38 0.36 0.35 0.36 0.37 0.38 0.39", "LAK, whole hole": "0.00 0.00 0.00 0.01 0.03 0.07 0.15 0.27 0.45 0.65 0.84 0.94 0.90 0.78 0.67 0.63 0.63 0.64 0.65 0.69 0.71 0.68 0.65 0.60 0.54 0.49 0.44 0.40 0.37 0.33 0.31 0.30 0.31 0.32 0.33 0.32 0.30 0.30 0.32 0.33 0.35"}, "peaks_in_eV_(and_Mb)": {"r²SCAN, whole hole": "533.6 (0.95), 538.0 (0.74)", "r²SCAN, half a hole": "533.7 (1.00), 537.9 (0.90)", "LAK, whole hole": "533.6 (0.94), 537.9 (0.71)"}, "edge_eV": {"r²SCAN, whole hole": 531.45, "r²SCAN, half a hole": 531.28, "LAK, whole hole": 531.42}, "mean_energy_eV": {"r²SCAN, whole hole": 538.2, "r²SCAN, half a hole": 538.34, "LAK, whole hole": 538.18}}, "run_times": ["r²SCAN ground state, with core levels and field gradients, in VASP (177 atoms): 630 s on 16 vCPUs (Intel Xeon).", "r²SCAN single point with a core hole, and its absorption at that density, in VASP, 8 runs (177 atoms): 1,050 to 2,786 s each on 16 vCPUs (AMD EPYC, Intel Xeon).", "r²SCAN single point with half a core hole, and its absorption at that density, in VASP, 8 runs (177 atoms): 1,897 to 4,179 s each on 16 vCPUs (AMD EPYC, Intel Xeon).", "LAK single point with a core hole, and its absorption at that density, in VASP, 8 runs (177 atoms): 1,982 to 6,324 s each on 16 vCPUs (AMD EPYC, Intel Xeon).", "LAK ground state, with core levels and field gradients, in VASP (177 atoms): 697 s on 16 vCPUs (Intel Xeon)."]}